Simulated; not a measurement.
{"formula": "CsRbCu2Se2", "space_group": "P2_1/m", "property": "refractive index and optical absorption", "method": {"name": "r²SCAN+rVV10 by independent particles, moved to HSE06's gap, without excitons, local fields, phonons or spin–orbit coupling", "program": "dft", "known_error": "In our tests on 54 crystals with direct gaps over 1.2 eV, it missed the refractive index measured below the gap by 3% on average, while Abbe numbers were about a quarter too high, and absorption near the edge was often only half the measured."}, "notes": ["The onsets share the error of HSE06's gap. In our tests on 80 compounds of Cu or Ag, HSE06 missed the measured gap by 0.35 eV on average, and was usually too narrow.", "The remaining notes are on the crystal's structure and ground state.", "r²SCAN+rVV10 puts Cu's and Ag's filled d levels too high, so such a compound's gap is typically 0.6 to 1.1 eV too narrow, and can close."], "values": {"refractive_index_at_long_wavelengths": 2.06, "electronic_permittivity": 4.25, "refractive_index_at_589_nm": 2.24, "refractive_index_at_589_nm_by_polarisation": {"along c": 1.9, "perpendicular to the bc plane": 2.19, "along b": 2.57}, "birefringence_at_long_wavelengths": 0.4, "birefringence_at_589_nm": 0.67, "abbe_number": null, "onset_of_direct_absorption_at_1_per_μm_eV": 2.63, "onset_above_band_gap_eV": 0.01, "onset_of_direct_absorption_at_10_per_μm_eV": 2.79, "direct_absorption_at_589_nm_per_μm": 0, "efficiency_of_an_ideal_solar_cell_0.5_μm_thick_by_direct_absorption_percent": 10.1}, "structure": {"cell": {"a": 7.997, "b": 5.043, "c": 10.554, "beta": 109.02}, "sites": [["Cs", "2e", 0.2179, 0.25, 0.4301], ["Rb", "2e", 0.2078, 0.25, 0.9277], ["Cu", "4f", 0.4967, 0.5, 0.2372], ["Se", "2e", 0.7457, 0.25, 0.3002], ["Se", "2e", 0.7524, 0.25, 0.823]], "relaxed_in": "r²SCAN+rVV10", "starting_structure": "a calculated one from the Alexandria database"}, "ground_state": {"method": "r²SCAN+rVV10", "program": "dft", "energy_above_hull_meV_per_atom": 1, "magnetic_order": "none"}, "notes_on_the_results": {"notes": ["Every transition is moved up by 0.88 eV, which makes the least direct gap 2.63 eV, as in HSE06. That is also its band gap, to within 0.02 eV.", "The transition across r²SCAN+rVV10's least direct gap, at Γ, is allowed: its Kane energy 2|p|²/m is 3.15 eV, as a mean over polarisations.", "Some polarisation reaches 1 per μm at 2.63 eV, and at 3.77 eV all of them do, a spread of 1.14 eV. The first polarisation lies along b and the last at 35° from a, 90° apart.", "Up to 10 eV, the mean ε₂, smoothed by 0.1 eV, has peaks of 3.1 at 3.3 eV, 2.5 at 4.2 eV, 6.7 at 5.2 eV and 4.2 at 6.8 eV.", "The mean index rises by 0.2781 from 656 to 486 nm, for an Abbe number of 4.5, which doesn't count, since the crystal absorbs at or near those wavelengths.", "Sunlight (AM1.5G) offers 4.8 mA/cm² above the band gap of 2.62 eV, of which a film 500 nm thick on a mirror, with no reflection at its front, absorbs 4.7. With only the radiative loss of a perfect absorber with that gap, a film's efficiency would be 10.1%."]}, "run_times": {"this_property": ["HSE06 single point with band energies (12 atoms, 45 k-points, bands at 6 k-points): 28 s on 16 vCPUs (AMD EPYC).", "r²SCAN+rVV10 single point with independent-particle optics (12 atoms, 50 k-points, 158 bands, k·p interpolation between the k-points): 88 s on 4 vCPUs (AMD EPYC).", "r²SCAN+rVV10 single point with independent-particle optics (12 atoms, 50 k-points, 1 k-point for the optics, 25 empty bands): 53 s on 4 vCPUs (AMD EPYC).", "Together these used 17 vCPU-minutes."]}}